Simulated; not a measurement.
{"formula": "Bi2MnGaO6", "space_group": "P1", "property": "relaxed structure and formation energy", "method": {"name": "r²SCAN+U (U = 1.7 eV on Mn)", "program": "dft", "known_error": "On oxides and halides with a U in our tests, it missed measured formation enthalpies by 0.03 eV per atom and volumes by 1% on average. Its competing phases and elements may have used any of our builds. Put on one zero, their energies agreed within 0.13 meV per atom in nine of ten, but about one magnetic run in fifty ended in another state."}, "notes": ["A learned potential took the relaxation's first steps, and DFT finished it. No distortion of lower symmetry was looked for, except any that an order of spins or orbitals brings, so the crystal may be unstable against one.", "The values with spin–orbit coupling rest on a further run, with no atom moved and the spins started along c. All the others leave it out. In our tests on four compounds of Pb, formation energies lay 0.12 eV per atom below measured enthalpies on average without the coupling, and 0.03 below with it.", "The hull is built from a list of measured and predicted phases of these elements, in the same method. Most of those were relaxed by a learned potential and then loosely by DFT, which in a few left the potential's cell as it was.", "The energies of the metals with a U, and of O₂, F₂ and Cl₂, each have a shift that is fitted to measured formation enthalpies.", "A label such as Bi1 counts that element's sites, in the structure's order.", "Our list of phases has no other structure of this formula, so none was compared.", "In our tests on oxides, the gap in r²SCAN with a U missed measured ones by 0.5 eV on average, and was about as often too wide as too narrow.", "r²SCAN+U can choose the wrong magnetic order, or give one to a crystal that really has none."], "caution": "Some of these results are doubtful; see the notes after them.", "structure": {"cell": {"a": 5.39, "b": 5.477, "c": 5.622, "alpha": 118.25, "beta": 117.44, "gamma": 90.56}, "sites": [["Bi", "1a", 0, 0, 0], ["Bi", "1a", 0.4783, 0.4956, 0.9888], ["Mn", "1a", 0.7627, 0.3367, 0.5541], ["Ga", "1a", 0.273, 0.8328, 0.5583], ["O", "1a", 0.0665, 0.1557, 0.5666], ["O", "1a", 0.106, 0.6539, 0.113], ["O", "1a", 0.4462, 0.1094, 0.0482], ["O", "1a", 0.5382, 0.6084, 0.6535], ["O", "1a", 0.6004, 0.1266, 0.6665], ["O", "1a", 0.9668, 0.6432, 0.5616]], "relaxed_in": "r²SCAN+U (U = 1.7 eV on Mn)", "before_relaxation": {"source": "a calculated one from the Alexandria database", "space_group": "P1", "cell": {"a": 5.493, "b": 5.601, "c": 5.65, "alpha": 118.82, "beta": 118, "gamma": 90.35}, "sites": [["Bi", "1a", 0, 0, 0], ["Bi", "1a", 0.4887, 0.496, 0.9939], ["Mn", "1a", 0.7725, 0.3394, 0.5555], ["Ga", "1a", 0.2772, 0.8324, 0.5572], ["O", "1a", 0.066, 0.1495, 0.5416], ["O", "1a", 0.1187, 0.651, 0.1051], ["O", "1a", 0.444, 0.1114, 0.041], ["O", "1a", 0.5516, 0.6175, 0.6624], ["O", "1a", 0.6129, 0.1308, 0.6708], ["O", "1a", 0.9589, 0.6362, 0.5375]]}}, "values": {"formation_energy_eV_per_atom": -1.7, "energy_above_hull_meV_per_atom": 48, "band_gap_eV": 1.14, "gap_is_direct": false, "least_direct_gap_eV": 1.45, "density_g_per_cm3": 8.54, "volume_Å3_per_atom": 12.41, "magnetic_order": "ferromagnetic", "kind_of_order_is_decided_in_this_method": true, "net_moment_μB_per_formula_unit": 4.0, "formation_energy_with_spin_orbit_eV_per_atom": -1.607, "band_gap_with_spin_orbit_eV": 1.12, "dimensions_of_bonding": 3, "is_polar": true, "nearest_neighbours_Å": {"Ga–O": 1.9, "Mn–O": 1.91, "Bi–O": 2.22}, "neighbours": {"Bi1": "6 O at 2.23 to 2.72 Å [2 more O at 3.09 to 3.16 Å]", "Bi2": "6 O (5 at 2.22 to 2.45 and 1 at 2.76 Å) [2 more O at 3.13 to 3.14 Å]", "Mn": "6 O at 1.91 to 2.39 Å [MnO₆ octahedron, uneven bonds, angles 79 to 102°]", "Ga": "6 O at 1.90 to 2.10 Å [GaO₆ octahedron, uneven bonds, angles 79 to 102°]", "O1 and O6": "1 Mn at 1.91 to 1.97 Å, 1 Ga at 1.95 to 2.09 Å and 2 Bi (1 at 2.22 to 2.23 and 1 at 2.72 to 2.76 Å)", "O2 and O3": "1 Ga at 1.90 to 2.10 Å, 2 Bi at 2.27 to 2.45 Å and 1 Mn at 2.16 to 2.39 Å", "O4 and O5": "1 Ga at 1.95 to 2.03 Å, 1 Mn at 1.91 to 1.97 Å (Ga–O–Mn 151 to 153°) and 2 Bi at 2.34 to 2.48 Å"}, "shortest_distances_of_other_pairs_Å": {"Bi–Ga": 3.07, "Bi–Mn": 3.07, "Bi–Bi": 3.77, "Mn–Ga": 3.81}, "lowest_mixture_of_other_formulas": [{"formula": "Bi2Ga4O9", "space_group": "Pbam", "share_of_atoms": 0.375, "formation_energy_eV_per_atom": -1.929, "structure_is_from": "the Materials Project"}, {"formula": "Bi2O3", "space_group": "P2_1/c", "share_of_atoms": 0.325, "formation_energy_eV_per_atom": -1.373, "structure_is_from": "the Materials Project"}, {"formula": "BiMn2O5", "space_group": "Pbam", "share_of_atoms": 0.16, "formation_energy_eV_per_atom": -1.814, "structure_is_from": "the Materials Project"}, {"formula": "Mn3O4", "space_group": "I4_1/amd", "share_of_atoms": 0.14, "formation_energy_eV_per_atom": -2.061}], "energy_above_that_mixture_meV_per_atom": 48}, "notes_on_the_results": {"notes": ["Through its 6 O, Bi1 shares a face with 1 Mn, edges with 3 Ga, and corners with 6 Bi (Bi–O–Bi 106 to 117°) and 3 Mn. Through its 6 O, Bi2 shares a face with 1 Ga, edges with 3 Mn, and corners with 6 Bi (Bi–O–Bi 106 to 117°) and 3 Ga. Through its 6 O, Mn shares a face with 1 Bi, edges with 3 Bi, and corners with 3 Bi and 6 Ga. Through its 6 O, Ga shares a face with 1 Bi, edges with 3 Bi, and corners with 3 Bi and 6 Mn.", "The formation energy is relative to rhombohedral Bi, Mn's fitted energy, α-Ga and O₂'s fitted energy.", "The gap depends on the magnetic order: on the k-points of the final runs in r²SCAN+U, an order with opposed spins at +3.8 meV per Mn has a gap about 0.4 eV wider than the given order's.", "Occupations of the d shells' natural orbitals, out of 1 for each spin, with U = 1.7 eV on Mn: Mn, majority 1.00 × 2, 0.99, 0.98, 0.46 and minority 0.24, 0.14, 0.09, 0.07 × 2.", "The electrons with a U may settle in several states, and this is the lowest that a search found in this cell.", "The band gap is indirect, from Γ to a point near k = (0.5, 0.47, −0.24). Both edges of the gap belong to the majority spin. The least direct gap within one spin lies at a point near k = (0.48, 0.47, −0.23). Here k is in the reciprocal axes of the conventional cell."]}, "run_times": {"relaxation_and_ground_state": ["The learned potential PET-OMat, first guess at the structure, which DFT may not use (10 atoms): 8 s on 4 vCPUs (Intel Xeon).", "r²SCAN+U single point (10 atoms, 80 k-points, spin-polarised): 27 s on 4 vCPUs (AMD EPYC).", "r²SCAN+U search for the lowest filling of the orbitals, 2 runs (10 atoms, 3×3×3 k-mesh, spin-polarised, light settings): 15 s each on 4 vCPUs (AMD EPYC).", "r²SCAN+U single point, 14 runs (spin-polarised): from 12 s (10 atoms, 4×4×4 k-mesh, light settings) to 25 s (10 atoms, 80 k-points) on 4 vCPUs (AMD EPYC), summing to 4.0 min.", "r²SCAN+U single point, 5 runs (spin-polarised): from 16 s (40 atoms, 16 k-points, light settings) to 81 s (40 atoms, 98 k-points) on 16 vCPUs (AMD EPYC), summing to 3.1 min.", "r²SCAN+U relaxation (10 atoms, 80 k-points, spin-polarised, 8 steps): 22 s on 16 vCPUs (AMD EPYC).", "r²SCAN+U single point with band energies, 3 runs (10 atoms, 392 k-points, spin-polarised): from 26 s (bands at 23 k-points) to 39 s (bands at 261 k-points) on 16 vCPUs (AMD EPYC), summing to 92 s.", "r²SCAN+U single point with band energies (10 atoms, 48 k-points, bands at 20 k-points, spin-polarised): 17 s on 4 vCPUs (AMD EPYC).", "r²SCAN+U+SOC single point with band energies (10 atoms, 48 k-points, bands at 20 k-points): 18 s on 16 vCPUs (AMD EPYC).", "Together these used 1.8 vCPU-hours."]}}